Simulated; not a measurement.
{"material": "amorphous Ca₀.₉Al₀.₁O₁.₀₅ on GaN", "family": "amorphous insulators on GaN and silicon carbide", "design": {"channel": "GaN", "host": "Ca", "guest": "Al", "share": 0.1, "nitrogen": 0}, "what": "one periodic stack of amorphous Ca₀.₉Al₀.₁O₁.₀₅ and GaN(0001), with two interfaces", "formula": "Al6Ca52Ga120H18N120O70", "method": "Quenched from the melt with the learned potential PET-MAD, and partly relaxed in r²SCAN with the channel's inner planes held. The barriers use this stack's line-up, HSE06 edges for the channel, and dielectric-dependent PBE0 edges for the vibrating glass. The channel is two mirrored halves, whose backs are capped with hydrogen and face each other across a gap.", "check_against_measurements": {"summary": "Barriers for holes were compared with 18 photoemission values from three groups, mostly of simple oxides on GaN. A change of insulator within one group's values was 0.63 eV off, against 1.03 eV for predicting no change, but among the metal oxides alone it was hardly better than predicting no change. Barriers for electrons failed the same check (1.6 eV off, no better than no change), and oxynitrides, the interface's own dipole and the other properties are unchecked.", "properties": {"barrier for holes": {"bar": "missed, with an error in a change of 0.63 eV, where 0.5 was allowed and predicting no change gives 1.03", "least_change_taken_as_resolved": "0.65 eV"}}, "failed": {"barrier for electrons": "an error in a change of 1.63 eV, against a bar of 0.50 and 1.60 for predicting no change"}}, "known_limit": "Against 12 measured cases on GaN and SiC, ten of this method's conduction edges were within about 0.8 eV, as often high as low. MgO's was about 3 eV too low, and that of an oxide of Al and Ti 1.5 eV too high. So a change in the barrier for electrons between insulators was no better than predicting none.", "caveats": ["By our own rule, a cell is partly crystallised if its cations' strongest Bragg peak is over half a perfect crystal's. Glassy ones have 0.15 to 0.4 of it, and some lie between.", "The hybrid's gaps of these glasses can miss those of real films by about 2 eV either way. Silica's is 9.9 eV against a measured 8.9 (Afanas'ev and Stesmans, 2000), and MgO's barriers on GaN are 2.3 eV for holes and 0.1 for electrons, against a measured 1.2 and 2.8 (Supardan and colleagues, 2019)."], "quench_ps": 13.8, "partly_crystallised": false, "strongest_bragg_peak_of_the_cations": 0.278, "barriers_ev": {"electrons": 1.459, "holes": 0.685}, "r2scan_gap_at_one_k_point_ev": 1.469, "largest_force_left_ev_angstrom": 0.123, "structure_from_learned_potential": {"lattice_angstrom": [[9.567, 5.524, 0.0], [-9.567, 5.524, 0.0], [0.0, 0.0, 52.132]], "sites_fractional": [["Ga", 0.0028, 0.502, 0.5361], ["Ga", 0.1679, 0.8391, 0.5396], ["Ga", 0.0059, 0.0044, 0.5394], ["Ga", 0.1705, 0.3349, 0.5386], ["Ga", 0.3389, 0.6711, 0.5387], ["Ga", 0.3342, 0.1709, 0.5386], ["Ga", 0.5015, 0.5003, 0.5387], ["Ga", 0.6655, 0.8361, 0.539], ["Ga", 0.4997, 0.0047, 0.5397], ["Ga", 0.6702, 0.3413, 0.5391], ["Ga", 0.8362, 0.6722, 0.5371], ["Ga", 0.8362, 0.171, 0.5385], ["N", 0.1706, 0.6722, 0.5265], ["N", 0.334, 0.0032, 0.5264], ["N", 0.1675, 0.169, 0.5256], ["N", 0.3352, 0.5024, 0.5262], ["N", 0.5019, 0.8397, 0.5262], ["N", 0.503, 0.3349, 0.526], ["N", 0.6678, 0.6699, 0.5262], ["N", 0.8365, 0.0022, 0.527], ["N", 0.668, 0.172, 0.527], ["N", 0.8355, 0.5042, 0.5254], ["N", 0.0024, 0.838, 0.5261], ["N", 0.0043, 0.3356, 0.5257], ["Ga", 0.1679, 0.6683, 0.4887], ["Ga", 0.3336, 0.0004, 0.4889], ["Ga", 0.1666, 0.1667, 0.4885], ["Ga", 0.3335, 0.5002, 0.4887], ["Ga", 0.5004, 0.8345, 0.4888], ["Ga", 0.5004, 0.3333, 0.4887], ["Ga", 0.6664, 0.6671, 0.4887], ["Ga", 0.834, 0.0, 0.4891], ["Ga", 0.6665, 0.1673, 0.4891], ["Ga", 0.8329, 0.5, 0.4881], ["Ga", 0.0009, 0.8345, 0.4886], ["Ga", 0.0008, 0.333, 0.4883], ["N", 0.0, 0.5, 0.4761], ["N", 0.1667, 0.8333, 0.4761], ["N", 0.0, 0.0, 0.4761], ["N", 0.1667, 0.3333, 0.4761], ["N", 0.3333, 0.6667, 0.4761], ["N", 0.3333, 0.1667, 0.4761], ["N", 0.5, 0.5, 0.4761], ["N", 0.6667, 0.8333, 0.4761], ["N", 0.5, 0.0, 0.4761], ["N", 0.6667, 0.3333, 0.4761], ["N", 0.8333, 0.6667, 0.4761], ["N", 0.8333, 0.1667, 0.4761], ["Ga", 0.0, 0.5, 0.4386], ["Ga", 0.1667, 0.8333, 0.4386], ["Ga", 0.0, 0.0, 0.4386], ["Ga", 0.1667, 0.3333, 0.4386], ["Ga", 0.3333, 0.6667, 0.4386], ["Ga", 0.3333, 0.1667, 0.4386], ["Ga", 0.5, 0.5, 0.4386], ["Ga", 0.6667, 0.8333, 0.4386], ["Ga", 0.5, 0.0, 0.4386], ["Ga", 0.6667, 0.3333, 0.4386], ["Ga", 0.8333, 0.6667, 0.4386], ["Ga", 0.8333, 0.1667, 0.4386], ["N", 0.1667, 0.6667, 0.4263], ["N", 0.3333, 1.0, 0.4263], ["N", 0.1667, 0.1667, 0.4263], ["N", 0.3333, 0.5, 0.4263], ["N", 0.5, 0.8333, 0.4263], ["N", 0.5, 0.3333, 0.4263], ["N", 0.6667, 0.6667, 0.4263], ["N", 0.8333, 1.0, 0.4263], ["N", 0.6667, 0.1667, 0.4263], ["N", 0.8333, 0.5, 0.4263], ["N", 0.0, 0.8333, 0.4263], ["N", 1.0, 0.3333, 0.4263], ["Ga", 0.1667, 0.6667, 0.3887], ["Ga", 0.3333, 1.0, 0.3887], ["Ga", 0.1667, 0.1667, 0.3887], ["Ga", 0.3333, 0.5, 0.3887], ["Ga", 0.5, 0.8333, 0.3887], ["Ga", 0.5, 0.3333, 0.3887], ["Ga", 0.6667, 0.6667, 0.3887], ["Ga", 0.8333, 1.0, 0.3887], ["Ga", 0.6667, 0.1667, 0.3887], ["Ga", 0.8333, 0.5, 0.3887], ["Ga", 0.0, 0.8333, 0.3887], ["Ga", 1.0, 0.3333, 0.3887], ["N", 0.0, 0.5, 0.3765], ["N", 0.1667, 0.8333, 0.3765], ["N", 0.0, 0.0, 0.3765], ["N", 0.1667, 0.3333, 0.3765], ["N", 0.3333, 0.6667, 0.3765], ["N", 0.3333, 0.1667, 0.3765], ["N", 0.5, 0.5, 0.3765], ["N", 0.6667, 0.8333, 0.3765], ["N", 0.5, 0.0, 0.3765], ["N", 0.6667, 0.3333, 0.3765], ["N", 0.8333, 0.6667, 0.3765], ["N", 0.8333, 0.1667, 0.3765], ["Ga", 0.0, 0.5, 0.3389], ["Ga", 0.1667, 0.8333, 0.3389], ["Ga", 0.0, 0.0, 0.3389], ["Ga", 0.1667, 0.3333, 0.3389], ["Ga", 0.3333, 0.6667, 0.3389], ["Ga", 0.3333, 0.1667, 0.3389], ["Ga", 0.5, 0.5, 0.3389], ["Ga", 0.6667, 0.8333, 0.3389], ["Ga", 0.5, 0.0, 0.3389], ["Ga", 0.6667, 0.3333, 0.3389], ["Ga", 0.8333, 0.6667, 0.3389], ["Ga", 0.8333, 0.1667, 0.3389], ["N", 0.1667, 0.6667, 0.3266], ["N", 0.3333, 1.0, 0.3266], ["N", 0.1667, 0.1667, 0.3266], ["N", 0.3333, 0.5, 0.3266], ["N", 0.5, 0.8333, 0.3266], ["N", 0.5, 0.3333, 0.3266], ["N", 0.6667, 0.6667, 0.3266], ["N", 0.8333, 1.0, 0.3266], ["N", 0.6667, 0.1667, 0.3266], ["N", 0.8333, 0.5, 0.3266], ["N", 0.0, 0.8333, 0.3266], ["N", 1.0, 0.3333, 0.3266], ["H", 0.3333, 1.0, 0.3071], ["H", 0.1667, 0.1667, 0.3071], ["H", 0.3333, 0.5, 0.3071], ["H", 0.5, 0.8333, 0.3071], ["H", 0.6667, 0.6667, 0.3071], ["H", 0.6667, 0.1667, 0.3071], ["H", 0.8333, 0.5, 0.3071], ["H", 0.0, 0.8333, 0.3071], ["H", 1.0, 0.3333, 0.3071], ["Ga", 0.9996, 0.4914, 0.9979], ["Ga", 0.1637, 0.8298, 0.9985], ["Ga", 0.0038, 0.005, 0.9975], ["Ga", 0.1745, 0.3324, 0.9977], ["Ga", 0.3327, 0.6649, 0.0071], ["Ga", 0.3373, 0.1658, 0.0067], ["Ga", 0.5045, 0.5027, 0.9992], ["Ga", 0.6731, 0.8306, 0.9971], ["Ga", 0.5011, 0.9948, 0.9991], ["Ga", 0.6725, 0.3333, 0.001], ["Ga", 0.8355, 0.6654, 0.9958], ["Ga", 0.8334, 0.162, 0.0082], ["N", 0.1637, 0.662, 0.0125], ["N", 0.335, 0.9962, 0.0121], ["N", 0.171, 0.1676, 0.0126], ["N", 0.3349, 0.4984, 0.0127], ["N", 0.5039, 0.8308, 0.0118], ["N", 0.504, 0.3341, 0.0127], ["N", 0.6719, 0.6663, 0.0116], ["N", 0.835, 0.996, 0.013], ["N", 0.6653, 0.162, 0.0135], ["N", 0.8387, 0.5014, 0.0116], ["N", 0.9992, 0.8349, 0.0107], ["N", 0.0048, 0.3282, 0.0124], ["Ga", 0.1642, 0.6661, 0.0502], ["Ga", 0.3329, 0.9974, 0.0502], ["Ga", 0.1648, 0.1663, 0.0501], ["Ga", 0.3337, 0.4978, 0.0504], ["Ga", 0.5032, 0.8347, 0.05], ["Ga", 0.502, 0.3354, 0.0505], ["Ga", 0.6687, 0.6671, 0.0488], ["Ga", 0.8336, 0.9967, 0.0504], ["Ga", 0.6649, 0.1665, 0.0509], ["Ga", 0.8349, 0.5022, 0.049], ["Ga", 0.9986, 0.833, 0.0484], ["Ga", 0.003, 0.3355, 0.0502], ["N", 0.0, 0.5, 0.0621], ["N", 0.1667, 0.8333, 0.0621], ["N", 0.0, 0.0, 0.0621], ["N", 0.1667, 0.3333, 0.0621], ["N", 0.3333, 0.6667, 0.0621], ["N", 0.3333, 0.1667, 0.0621], ["N", 0.5, 0.5, 0.0621], ["N", 0.6667, 0.8333, 0.0621], ["N", 0.5, 0.0, 0.0621], ["N", 0.6667, 0.3333, 0.0621], ["N", 0.8333, 0.6667, 0.0621], ["N", 0.8333, 0.1667, 0.0621], ["Ga", 0.0, 0.5, 0.0996], ["Ga", 0.1667, 0.8333, 0.0996], ["Ga", 0.0, 0.0, 0.0996], ["Ga", 0.1667, 0.3333, 0.0996], ["Ga", 0.3333, 0.6667, 0.0996], ["Ga", 0.3333, 0.1667, 0.0996], ["Ga", 0.5, 0.5, 0.0996], ["Ga", 0.6667, 0.8333, 0.0996], ["Ga", 0.5, 0.0, 0.0996], ["Ga", 0.6667, 0.3333, 0.0996], ["Ga", 0.8333, 0.6667, 0.0996], ["Ga", 0.8333, 0.1667, 0.0996], ["N", 0.1667, 0.6667, 0.1119], ["N", 0.3333, 1.0, 0.1119], ["N", 0.1667, 0.1667, 0.1119], ["N", 0.3333, 0.5, 0.1119], ["N", 0.5, 0.8333, 0.1119], ["N", 0.5, 0.3333, 0.1119], ["N", 0.6667, 0.6667, 0.1119], ["N", 0.8333, 1.0, 0.1119], ["N", 0.6667, 0.1667, 0.1119], ["N", 0.8333, 0.5, 0.1119], ["N", 0.0, 0.8333, 0.1119], ["N", 1.0, 0.3333, 0.1119], ["Ga", 0.1667, 0.6667, 0.1495], ["Ga", 0.3333, 1.0, 0.1495], ["Ga", 0.1667, 0.1667, 0.1495], ["Ga", 0.3333, 0.5, 0.1495], ["Ga", 0.5, 0.8333, 0.1495], ["Ga", 0.5, 0.3333, 0.1495], ["Ga", 0.6667, 0.6667, 0.1495], ["Ga", 0.8333, 1.0, 0.1495], ["Ga", 0.6667, 0.1667, 0.1495], ["Ga", 0.8333, 0.5, 0.1495], ["Ga", 0.0, 0.8333, 0.1495], ["Ga", 1.0, 0.3333, 0.1495], ["N", 0.0, 0.5, 0.1617], ["N", 0.1667, 0.8333, 0.1617], ["N", 0.0, 0.0, 0.1617], ["N", 0.1667, 0.3333, 0.1617], ["N", 0.3333, 0.6667, 0.1617], ["N", 0.3333, 0.1667, 0.1617], ["N", 0.5, 0.5, 0.1617], ["N", 0.6667, 0.8333, 0.1617], ["N", 0.5, 0.0, 0.1617], ["N", 0.6667, 0.3333, 0.1617], ["N", 0.8333, 0.6667, 0.1617], ["N", 0.8333, 0.1667, 0.1617], ["Ga", 0.0, 0.5, 0.1993], ["Ga", 0.1667, 0.8333, 0.1993], ["Ga", 0.0, 0.0, 0.1993], ["Ga", 0.1667, 0.3333, 0.1993], ["Ga", 0.3333, 0.6667, 0.1993], ["Ga", 0.3333, 0.1667, 0.1993], ["Ga", 0.5, 0.5, 0.1993], ["Ga", 0.6667, 0.8333, 0.1993], ["Ga", 0.5, 0.0, 0.1993], ["Ga", 0.6667, 0.3333, 0.1993], ["Ga", 0.8333, 0.6667, 0.1993], ["Ga", 0.8333, 0.1667, 0.1993], ["N", 0.1667, 0.6667, 0.2116], ["N", 0.3333, 1.0, 0.2116], ["N", 0.1667, 0.1667, 0.2116], ["N", 0.3333, 0.5, 0.2116], ["N", 0.5, 0.8333, 0.2116], ["N", 0.5, 0.3333, 0.2116], ["N", 0.6667, 0.6667, 0.2116], ["N", 0.8333, 1.0, 0.2116], ["N", 0.6667, 0.1667, 0.2116], ["N", 0.8333, 0.5, 0.2116], ["N", 0.0, 0.8333, 0.2116], ["N", 1.0, 0.3333, 0.2116], ["H", 0.3333, 1.0, 0.2311], ["H", 0.1667, 0.1667, 0.2311], ["H", 0.3333, 0.5, 0.2311], ["H", 0.5, 0.8333, 0.2311], ["H", 0.6667, 0.6667, 0.2311], ["H", 0.6667, 0.1667, 0.2311], ["H", 0.8333, 0.5, 0.2311], ["H", 0.0, 0.8333, 0.2311], ["H", 1.0, 0.3333, 0.2311], ["O", 0.2808, 0.6022, 0.8725], ["Ca", 0.6361, 0.4597, 0.9419], ["Ca", 0.0725, 0.1388, 0.7178], ["Ca", 0.3997, 0.5805, 0.7566], ["Ca", 0.833, 0.152, 0.8902], ["Al", 0.3281, 0.7286, 0.8968], ["Al", 0.6806, 0.638, 0.7694], ["O", 0.8917, 0.1693, 0.7326], ["O", 0.9309, 0.5814, 0.6164], ["Ca", 0.1728, 0.6733, 0.5927], ["Ca", 0.8337, 0.2652, 0.8291], ["O", 0.3023, 0.3, 0.8183], ["O", 0.0847, 0.9815, 0.8455], ["O", 0.5666, 0.5193, 0.8627], ["O", 0.4515, 0.711, 0.9153], ["Ca", 0.1297, 0.6343, 0.6462], ["Ca", 0.0112, 0.3408, 0.5977], ["Ca", 0.7527, 0.4619, 0.8622], ["O", 0.3882, 0.109, 0.7892], ["O", 0.3667, 0.3943, 0.9075], ["Ca", 0.5369, 0.1597, 0.8943], ["O", 0.3984, 0.2161, 0.8718], ["O", 0.4148, 0.9147, 0.8907], ["Ca", 0.1899, 0.3032, 0.6456], ["O", 0.7482, 0.7166, 0.7998], ["O", 0.2706, 0.1899, 0.6192], ["Ca", 0.2788, 0.9248, 0.9306], ["O", 0.9883, 0.2234, 0.8548], ["O", 0.8951, 0.3228, 0.7865], ["Ca", 0.535, 0.9805, 0.847], ["Ca", 0.6703, 0.6993, 0.6562], ["O", 0.0268, 0.0141, 0.5758], ["O", 0.6984, 0.1951, 0.8643], ["Al", 0.5853, 0.1605, 0.9485], ["Ca", 0.307, 0.6696, 0.8319], ["O", 0.1612, 0.8439, 0.575], ["O", 0.4943, 0.0164, 0.5753], ["O", 0.0427, 0.2128, 0.6791], ["O", 0.5194, 0.4847, 0.7756], ["O", 0.696, 0.3761, 0.5757], ["Ca", 0.7703, 0.4448, 0.6584], ["Ca", 0.3084, 0.2575, 0.7761], ["Ca", 0.6137, 0.9109, 0.9317], ["O", 0.1039, 0.9566, 0.913], ["Ca", 0.1894, 0.3729, 0.8785], ["O", 0.4375, 0.1586, 0.935], ["O", 0.6902, 0.381, 0.8202], ["O", 0.8474, 0.6674, 0.5732], ["Ca", 0.583, 0.7171, 0.8777], ["Ca", 0.7103, 0.0439, 0.7077], ["Al", 0.1648, 0.1725, 0.591], ["O", 0.9938, 0.9066, 0.7232], ["O", 0.5187, 0.5442, 0.6267], ["O", 0.8233, 0.8364, 0.6254], ["O", 0.3681, 0.702, 0.7889], ["Ca", 0.0512, 0.3671, 0.7549], ["O", 0.0244, 0.1682, 0.6174], ["O", 0.0146, 0.054, 0.9642], ["Ca", 0.2215, 0.1849, 0.9317], ["Ca", 0.1522, 0.8265, 0.8719], ["Ca", 0.9498, 0.7715, 0.8239], ["O", 0.6372, 0.7576, 0.7537], ["O", 0.0031, 0.5105, 0.7351], ["Ca", 0.2954, 0.8721, 0.7909], ["O", 0.1622, 0.8113, 0.9647], ["O", 0.6572, 0.8343, 0.5742], ["Ca", 0.9459, 0.6435, 0.7107], ["Ca", 0.8349, 0.0988, 0.774], ["O", 0.9902, 0.4994, 0.5717], ["Ca", 0.6184, 0.2242, 0.7897], ["Ca", 0.354, 0.5213, 0.9397], ["Ca", 0.014, 0.6271, 0.9415], ["Ca", 0.4995, 0.8537, 0.5997], ["O", 0.6815, 0.026, 0.6244], ["O", 0.1783, 0.4908, 0.6251], ["O", 0.1923, 0.3398, 0.9633], ["O", 0.7042, 0.1521, 0.9266], ["O", 0.9835, 0.536, 0.677], ["O", 0.6083, 0.2656, 0.6302], ["Ca", 0.495, 0.3432, 0.6045], ["Ca", 0.6011, 0.8182, 0.8004], ["O", 0.3191, 0.1789, 0.5733], ["Ca", 0.0034, 0.019, 0.8829], ["O", 0.003, 0.4566, 0.9643], ["O", 0.1729, 0.3226, 0.5747], ["O", 0.6674, 0.0538, 0.8054], ["O", 0.4992, 0.5027, 0.9651], ["Ca", 0.7639, 0.7684, 0.7149], ["O", 0.779, 0.9175, 0.9008], ["O", 0.0501, 0.2232, 0.9102], ["O", 0.176, 0.7083, 0.9113], ["O", 0.5139, 0.9976, 0.9646], ["O", 0.7046, 0.8538, 0.9635], ["O", 0.0218, 0.0838, 0.782], ["O", 0.3042, 0.839, 0.625], ["O", 0.8372, 0.6547, 0.9604], ["Ca", 0.8361, 0.0051, 0.595], ["O", 0.6696, 0.3126, 0.9668], ["O", 0.8409, 0.1809, 0.5734], ["O", 0.9539, 0.6544, 0.8574], ["O", 0.7285, 0.2067, 0.6822], ["O", 0.6374, 0.4025, 0.9012], ["O", 0.5047, 0.4944, 0.5733], ["O", 0.2369, 0.3538, 0.7445], ["Al", 0.8572, 0.5229, 0.5851], ["Ca", 0.9241, 0.5451, 0.7728], ["Ca", 0.3215, 0.1123, 0.8337], ["Ca", 0.3236, 0.0171, 0.5986], ["Ca", 0.675, 0.1855, 0.5953], ["Ca", 0.5397, 0.471, 0.8198], ["O", 0.7553, 0.6093, 0.6851], ["Ca", 0.9732, 0.2472, 0.9481], ["Ca", 0.3464, 0.5075, 0.5971], ["Ca", 0.8899, 0.8698, 0.9393], ["Ca", 0.6705, 0.6688, 0.5946], ["Ca", 0.0747, 0.1541, 0.8227], ["Ca", 0.9914, 0.8264, 0.6026], ["O", 0.8105, 0.6364, 0.7504], ["O", 0.5372, 0.7847, 0.841], ["Al", 0.4839, 0.3836, 0.8857], ["Ca", 0.9535, 0.3479, 0.6971], ["O", 0.3457, 0.6736, 0.5741], ["Ca", 0.8654, 0.04, 0.6518], ["Ca", 0.5719, 0.0853, 0.6522], ["O", 0.3084, 0.8816, 0.8347], ["O", 0.7142, 0.8854, 0.6839], ["Ca", 0.9795, 0.8743, 0.7652], ["O", 0.0635, 0.7612, 0.7883]]}, "structure_after_r2scan": {"lattice_angstrom": [[9.567, 5.524, 0.0], [-9.567, 5.524, 0.0], [0.0, 0.0, 52.132]], "sites_fractional": [["Ga", 0.0012, 0.5007, 0.5359], ["Ga", 0.1657, 0.8369, 0.5396], ["Ga", 0.0034, 0.0025, 0.5393], ["Ga", 0.1685, 0.3327, 0.5383], ["Ga", 0.336, 0.6688, 0.5387], ["Ga", 0.3317, 0.1689, 0.5385], ["Ga", 0.4987, 0.498, 0.5382], ["Ga", 0.6637, 0.835, 0.5387], ["Ga", 0.4973, 0.003, 0.5394], ["Ga", 0.6681, 0.3393, 0.5388], ["Ga", 0.8348, 0.6706, 0.5367], ["Ga", 0.8339, 0.1687, 0.5386], ["N", 0.1687, 0.6707, 0.5264], ["N", 0.3316, 0.0015, 0.5263], ["N", 0.1654, 0.1672, 0.5254], ["N", 0.3328, 0.5009, 0.526], ["N", 0.4993, 0.8377, 0.5261], ["N", 0.5009, 0.3327, 0.5259], ["N", 0.6662, 0.6684, 0.5261], ["N", 0.8348, 0.0009, 0.5268], ["N", 0.6662, 0.1702, 0.5269], ["N", 0.8338, 0.5025, 0.5252], ["N", 0.0011, 0.8367, 0.526], ["N", 0.0022, 0.3339, 0.5258], ["Ga", 0.1678, 0.6683, 0.4888], ["Ga", 0.3332, 0.0002, 0.489], ["Ga", 0.1664, 0.1665, 0.4885], ["Ga", 0.3331, 0.5001, 0.4887], ["Ga", 0.4999, 0.8343, 0.4888], ["Ga", 0.5001, 0.3329, 0.4886], ["Ga", 0.6663, 0.667, 0.4887], ["Ga", 0.8339, 1.0, 0.4891], ["Ga", 0.6662, 0.167, 0.4891], ["Ga", 0.8327, 0.4999, 0.4881], ["Ga", 0.0009, 0.8345, 0.4886], ["Ga", 0.0006, 0.3328, 0.4884], ["N", 0.0, 0.5, 0.4761], ["N", 0.1667, 0.8333, 0.4761], ["N", 0.0, 0.0, 0.4761], ["N", 0.1667, 0.3333, 0.4761], ["N", 0.3333, 0.6667, 0.4761], ["N", 0.3333, 0.1667, 0.4761], ["N", 0.5, 0.5, 0.4761], ["N", 0.6667, 0.8333, 0.4761], ["N", 0.5, 0.0, 0.4761], ["N", 0.6667, 0.3333, 0.4761], ["N", 0.8333, 0.6667, 0.4761], ["N", 0.8333, 0.1667, 0.4761], ["Ga", 0.0, 0.5, 0.4386], ["Ga", 0.1667, 0.8333, 0.4386], ["Ga", 0.0, 0.0, 0.4386], ["Ga", 0.1667, 0.3333, 0.4386], ["Ga", 0.3333, 0.6667, 0.4386], ["Ga", 0.3333, 0.1667, 0.4386], ["Ga", 0.5, 0.5, 0.4386], ["Ga", 0.6667, 0.8333, 0.4386], ["Ga", 0.5, 0.0, 0.4386], ["Ga", 0.6667, 0.3333, 0.4386], ["Ga", 0.8333, 0.6667, 0.4386], ["Ga", 0.8333, 0.1667, 0.4386], ["N", 0.1667, 0.6667, 0.4263], ["N", 0.3333, 1.0, 0.4263], ["N", 0.1667, 0.1667, 0.4263], ["N", 0.3333, 0.5, 0.4263], ["N", 0.5, 0.8333, 0.4263], ["N", 0.5, 0.3333, 0.4263], ["N", 0.6667, 0.6667, 0.4263], ["N", 0.8333, 1.0, 0.4263], ["N", 0.6667, 0.1667, 0.4263], ["N", 0.8333, 0.5, 0.4263], ["N", 0.0, 0.8333, 0.4263], ["N", 1.0, 0.3333, 0.4263], ["Ga", 0.1667, 0.6667, 0.3887], ["Ga", 0.3333, 1.0, 0.3887], ["Ga", 0.1667, 0.1667, 0.3887], ["Ga", 0.3333, 0.5, 0.3887], ["Ga", 0.5, 0.8333, 0.3887], ["Ga", 0.5, 0.3333, 0.3887], ["Ga", 0.6667, 0.6667, 0.3887], ["Ga", 0.8333, 1.0, 0.3887], ["Ga", 0.6667, 0.1667, 0.3887], ["Ga", 0.8333, 0.5, 0.3887], ["Ga", 0.0, 0.8333, 0.3887], ["Ga", 1.0, 0.3333, 0.3887], ["N", 0.0, 0.5, 0.3765], ["N", 0.1667, 0.8333, 0.3765], ["N", 0.0, 0.0, 0.3765], ["N", 0.1667, 0.3333, 0.3765], ["N", 0.3333, 0.6667, 0.3765], ["N", 0.3333, 0.1667, 0.3765], ["N", 0.5, 0.5, 0.3765], ["N", 0.6667, 0.8333, 0.3765], ["N", 0.5, 0.0, 0.3765], ["N", 0.6667, 0.3333, 0.3765], ["N", 0.8333, 0.6667, 0.3765], ["N", 0.8333, 0.1667, 0.3765], ["Ga", 0.0, 0.5, 0.3389], ["Ga", 0.1667, 0.8333, 0.3389], ["Ga", 0.0, 0.0, 0.3389], ["Ga", 0.1667, 0.3333, 0.3389], ["Ga", 0.3333, 0.6667, 0.3389], ["Ga", 0.3333, 0.1667, 0.3389], ["Ga", 0.5, 0.5, 0.3389], ["Ga", 0.6667, 0.8333, 0.3389], ["Ga", 0.5, 0.0, 0.3389], ["Ga", 0.6667, 0.3333, 0.3389], ["Ga", 0.8333, 0.6667, 0.3389], ["Ga", 0.8333, 0.1667, 0.3389], ["N", 0.1667, 0.6667, 0.3266], ["N", 0.3333, 1.0, 0.3266], ["N", 0.1667, 0.1667, 0.3266], ["N", 0.3333, 0.5, 0.3266], ["N", 0.5, 0.8333, 0.3266], ["N", 0.5, 0.3333, 0.3266], ["N", 0.6667, 0.6667, 0.3266], ["N", 0.8333, 1.0, 0.3266], ["N", 0.6667, 0.1667, 0.3266], ["N", 0.8333, 0.5, 0.3266], ["N", 0.0, 0.8333, 0.3266], ["N", 1.0, 0.3333, 0.3266], ["H", 0.3333, 1.0, 0.3071], ["H", 0.1667, 0.1667, 0.3071], ["H", 0.3333, 0.5, 0.3071], ["H", 0.5, 0.8333, 0.3071], ["H", 0.6667, 0.6667, 0.3071], ["H", 0.6667, 0.1667, 0.3071], ["H", 0.8333, 0.5, 0.3071], ["H", 0.0, 0.8333, 0.3071], ["H", 1.0, 0.3333, 0.3071], ["Ga", 0.997, 0.4908, 0.9979], ["Ga", 0.1618, 0.8294, 0.9981], ["Ga", 0.0012, 0.0033, 0.997], ["Ga", 0.1702, 0.3312, 0.9973], ["Ga", 0.3311, 0.6646, 0.0066], ["Ga", 0.3357, 0.1659, 0.0058], ["Ga", 0.5016, 0.5021, 0.9984], ["Ga", 0.6696, 0.8308, 0.9966], ["Ga", 0.4982, 0.994, 0.9991], ["Ga", 0.67, 0.3326, 0.0005], ["Ga", 0.8323, 0.665, 0.9957], ["Ga", 0.8313, 0.1615, 0.0081], ["N", 0.1621, 0.6617, 0.0122], ["N", 0.3324, 0.996, 0.012], ["N", 0.1687, 0.1667, 0.0121], ["N", 0.3323, 0.4973, 0.0123], ["N", 0.5018, 0.8308, 0.0119], ["N", 0.5023, 0.3344, 0.0125], ["N", 0.6686, 0.666, 0.0112], ["N", 0.833, 0.9953, 0.0127], ["N", 0.6634, 0.1619, 0.0132], ["N", 0.8357, 0.5007, 0.0115], ["N", 0.9971, 0.834, 0.0106], ["N", 0.0026, 0.3284, 0.0125], ["Ga", 0.164, 0.6661, 0.0499], ["Ga", 0.3325, 0.9976, 0.0499], ["Ga", 0.1647, 0.1662, 0.0497], ["Ga", 0.3335, 0.4978, 0.05], ["Ga", 0.5029, 0.8346, 0.0499], ["Ga", 0.5016, 0.3354, 0.0501], ["Ga", 0.6682, 0.667, 0.0484], ["Ga", 0.8335, 0.9964, 0.0501], ["Ga", 0.6645, 0.1665, 0.0507], ["Ga", 0.8343, 0.502, 0.0488], ["Ga", 0.9982, 0.8328, 0.0482], ["Ga", 0.0028, 0.3355, 0.0501], ["N", 0.0, 0.5, 0.0621], ["N", 0.1667, 0.8333, 0.0621], ["N", 0.0, 0.0, 0.0621], ["N", 0.1667, 0.3333, 0.0621], ["N", 0.3333, 0.6667, 0.0621], ["N", 0.3333, 0.1667, 0.0621], ["N", 0.5, 0.5, 0.0621], ["N", 0.6667, 0.8333, 0.0621], ["N", 0.5, 0.0, 0.0621], ["N", 0.6667, 0.3333, 0.0621], ["N", 0.8333, 0.6667, 0.0621], ["N", 0.8333, 0.1667, 0.0621], ["Ga", 0.0, 0.5, 0.0996], ["Ga", 0.1667, 0.8333, 0.0996], ["Ga", 0.0, 0.0, 0.0996], ["Ga", 0.1667, 0.3333, 0.0996], ["Ga", 0.3333, 0.6667, 0.0996], ["Ga", 0.3333, 0.1667, 0.0996], ["Ga", 0.5, 0.5, 0.0996], ["Ga", 0.6667, 0.8333, 0.0996], ["Ga", 0.5, 0.0, 0.0996], ["Ga", 0.6667, 0.3333, 0.0996], ["Ga", 0.8333, 0.6667, 0.0996], ["Ga", 0.8333, 0.1667, 0.0996], ["N", 0.1667, 0.6667, 0.1119], ["N", 0.3333, 1.0, 0.1119], ["N", 0.1667, 0.1667, 0.1119], ["N", 0.3333, 0.5, 0.1119], ["N", 0.5, 0.8333, 0.1119], ["N", 0.5, 0.3333, 0.1119], ["N", 0.6667, 0.6667, 0.1119], ["N", 0.8333, 1.0, 0.1119], ["N", 0.6667, 0.1667, 0.1119], ["N", 0.8333, 0.5, 0.1119], ["N", 0.0, 0.8333, 0.1119], ["N", 1.0, 0.3333, 0.1119], ["Ga", 0.1667, 0.6667, 0.1495], ["Ga", 0.3333, 1.0, 0.1495], ["Ga", 0.1667, 0.1667, 0.1495], ["Ga", 0.3333, 0.5, 0.1495], ["Ga", 0.5, 0.8333, 0.1495], ["Ga", 0.5, 0.3333, 0.1495], ["Ga", 0.6667, 0.6667, 0.1495], ["Ga", 0.8333, 1.0, 0.1495], ["Ga", 0.6667, 0.1667, 0.1495], ["Ga", 0.8333, 0.5, 0.1495], ["Ga", 0.0, 0.8333, 0.1495], ["Ga", 1.0, 0.3333, 0.1495], ["N", 0.0, 0.5, 0.1617], ["N", 0.1667, 0.8333, 0.1617], ["N", 0.0, 0.0, 0.1617], ["N", 0.1667, 0.3333, 0.1617], ["N", 0.3333, 0.6667, 0.1617], ["N", 0.3333, 0.1667, 0.1617], ["N", 0.5, 0.5, 0.1617], ["N", 0.6667, 0.8333, 0.1617], ["N", 0.5, 0.0, 0.1617], ["N", 0.6667, 0.3333, 0.1617], ["N", 0.8333, 0.6667, 0.1617], ["N", 0.8333, 0.1667, 0.1617], ["Ga", 0.0, 0.5, 0.1993], ["Ga", 0.1667, 0.8333, 0.1993], ["Ga", 0.0, 0.0, 0.1993], ["Ga", 0.1667, 0.3333, 0.1993], ["Ga", 0.3333, 0.6667, 0.1993], ["Ga", 0.3333, 0.1667, 0.1993], ["Ga", 0.5, 0.5, 0.1993], ["Ga", 0.6667, 0.8333, 0.1993], ["Ga", 0.5, 0.0, 0.1993], ["Ga", 0.6667, 0.3333, 0.1993], ["Ga", 0.8333, 0.6667, 0.1993], ["Ga", 0.8333, 0.1667, 0.1993], ["N", 0.1667, 0.6667, 0.2116], ["N", 0.3333, 1.0, 0.2116], ["N", 0.1667, 0.1667, 0.2116], ["N", 0.3333, 0.5, 0.2116], ["N", 0.5, 0.8333, 0.2116], ["N", 0.5, 0.3333, 0.2116], ["N", 0.6667, 0.6667, 0.2116], ["N", 0.8333, 1.0, 0.2116], ["N", 0.6667, 0.1667, 0.2116], ["N", 0.8333, 0.5, 0.2116], ["N", 0.0, 0.8333, 0.2116], ["N", 1.0, 0.3333, 0.2116], ["H", 0.3333, 1.0, 0.2311], ["H", 0.1667, 0.1667, 0.2311], ["H", 0.3333, 0.5, 0.2311], ["H", 0.5, 0.8333, 0.2311], ["H", 0.6667, 0.6667, 0.2311], ["H", 0.6667, 0.1667, 0.2311], ["H", 0.8333, 0.5, 0.2311], ["H", 0.0, 0.8333, 0.2311], ["H", 1.0, 0.3333, 0.2311], ["O", 0.2389, 0.5887, 0.873], ["Ca", 0.6264, 0.4544, 0.9411], ["Ca", 0.0465, 0.1112, 0.7166], ["Ca", 0.3744, 0.5844, 0.7585], ["Ca", 0.81, 0.1433, 0.89], ["Al", 0.305, 0.7205, 0.8966], ["Al", 0.6771, 0.6861, 0.768], ["O", 0.8635, 0.1294, 0.7323], ["O", 0.9218, 0.5735, 0.6162], ["Ca", 0.1665, 0.668, 0.594], ["Ca", 0.8105, 0.2412, 0.8284], ["O", 0.2667, 0.274, 0.8166], ["O", 0.055, 0.9672, 0.8439], ["O", 0.5374, 0.5075, 0.8607], ["O", 0.4264, 0.6964, 0.9147], ["Ca", 0.131, 0.6229, 0.6484], ["Ca", 0.0061, 0.3363, 0.5971], ["Ca", 0.7236, 0.445, 0.8597], ["O", 0.365, 0.0941, 0.7879], ["O", 0.3372, 0.3773, 0.9053], ["Ca", 0.5211, 0.1574, 0.8943], ["O", 0.391, 0.2108, 0.8688], ["O", 0.4041, 0.9093, 0.8923], ["Ca", 0.1713, 0.2853, 0.6462], ["O", 0.7813, 0.8157, 0.7914], ["O", 0.2617, 0.1826, 0.619], ["Ca", 0.2605, 0.9224, 0.929], ["O", 0.9643, 0.2026, 0.8544], ["O", 0.8583, 0.2845, 0.7862], ["Ca", 0.5072, 0.9692, 0.8487], ["Ca", 0.6624, 0.6874, 0.6547], ["O", 0.0197, 0.0087, 0.5755], ["O", 0.6797, 0.1919, 0.8639], ["Al", 0.5692, 0.1542, 0.9484], ["Ca", 0.2761, 0.6585, 0.8329], ["O", 0.1569, 0.8379, 0.575], ["O", 0.4887, 0.0127, 0.575], ["O", 0.0237, 0.1972, 0.6793], ["O", 0.525, 0.5623, 0.7838], ["O", 0.6924, 0.3721, 0.5753], ["Ca", 0.7733, 0.4548, 0.6528], ["Ca", 0.264, 0.2288, 0.7746], ["Ca", 0.5897, 0.9019, 0.9307], ["O", 0.0819, 0.9503, 0.9116], ["Ca", 0.16, 0.3616, 0.8781], ["O", 0.4222, 0.1545, 0.935], ["O", 0.6716, 0.3768, 0.8157], ["O", 0.8448, 0.6643, 0.5728], ["Ca", 0.5659, 0.7058, 0.8785], ["Ca", 0.6672, 0.9773, 0.7122], ["Al", 0.1563, 0.1667, 0.591], ["O", 0.9886, 0.8854, 0.7205], ["O", 0.5145, 0.5354, 0.6253], ["O", 0.8113, 0.8238, 0.6239], ["O", 0.3387, 0.7012, 0.7901], ["Ca", 0.014, 0.3304, 0.7553], ["O", 0.017, 0.1647, 0.6167], ["O", 0.0054, 0.046, 0.9635], ["Ca", 0.1945, 0.1732, 0.9312], ["Ca", 0.1116, 0.8043, 0.8716], ["Ca", 0.9193, 0.7644, 0.822], ["O", 0.6224, 0.7818, 0.7468], ["O", 0.9475, 0.4662, 0.7354], ["Ca", 0.2629, 0.8556, 0.792], ["O", 0.1565, 0.8091, 0.9644], ["O", 0.6525, 0.8319, 0.5737], ["Ca", 0.928, 0.6138, 0.7092], ["Ca", 0.8065, 0.0384, 0.773], ["O", 0.9878, 0.4979, 0.5715], ["Ca", 0.5985, 0.1937, 0.7895], ["Ca", 0.3386, 0.5073, 0.9384], ["Ca", 0.0033, 0.6261, 0.942], ["Ca", 0.4935, 0.8484, 0.5992], ["O", 0.6665, 0.0174, 0.6239], ["O", 0.1727, 0.4861, 0.6249], ["O", 0.1764, 0.3339, 0.9628], ["O", 0.6869, 0.147, 0.9261], ["O", 0.9665, 0.5053, 0.6759], ["O", 0.6018, 0.259, 0.6301], ["Ca", 0.4871, 0.3365, 0.6045], ["Ca", 0.5649, 0.7984, 0.8041], ["O", 0.3124, 0.1727, 0.5731], ["Ca", 0.9778, 0.0104, 0.8812], ["O", 0.9899, 0.4528, 0.9642], ["O", 0.1673, 0.3176, 0.5743], ["O", 0.6378, 0.0309, 0.8082], ["O", 0.4887, 0.4974, 0.9643], ["Ca", 0.7576, 0.7462, 0.7126], ["O", 0.7556, 0.9072, 0.9003], ["O", 0.0246, 0.2146, 0.9102], ["O", 0.1534, 0.7067, 0.9104], ["O", 0.5022, 0.9933, 0.9646], ["O", 0.6909, 0.8539, 0.9628], ["O", 0.0293, 0.088, 0.7765], ["O", 0.299, 0.8333, 0.6258], ["O", 0.8266, 0.6531, 0.9603], ["Ca", 0.8289, 0.999, 0.5964], ["O", 0.6579, 0.3076, 0.9663], ["O", 0.8349, 0.175, 0.5734], ["O", 0.9132, 0.6462, 0.8561], ["O", 0.7017, 0.1326, 0.6821], ["O", 0.6147, 0.4001, 0.9001], ["O", 0.4968, 0.4879, 0.5726], ["O", 0.2272, 0.3633, 0.7467], ["Al", 0.8531, 0.5191, 0.5846], ["Ca", 0.8764, 0.5157, 0.7733], ["Ca", 0.2895, 0.0915, 0.8332], ["Ca", 0.3169, 0.0117, 0.5986], ["Ca", 0.6693, 0.1802, 0.5955], ["Ca", 0.4954, 0.4345, 0.8195], ["O", 0.752, 0.5943, 0.6822], ["Ca", 0.9541, 0.2427, 0.948], ["Ca", 0.3397, 0.5, 0.5971], ["Ca", 0.8708, 0.8641, 0.9383], ["Ca", 0.6645, 0.6633, 0.5933], ["Ca", 0.0411, 0.1336, 0.8202], ["Ca", 0.9855, 0.8228, 0.6031], ["O", 0.7827, 0.6371, 0.7509], ["O", 0.5042, 0.7707, 0.844], ["Al", 0.4602, 0.374, 0.8841], ["Ca", 0.9075, 0.3044, 0.6978], ["O", 0.337, 0.667, 0.5741], ["Ca", 0.8298, 0.0351, 0.6556], ["Ca", 0.5466, 0.0679, 0.6516], ["O", 0.2781, 0.8679, 0.836], ["O", 0.6992, 0.856, 0.6833], ["Ca", 0.979, 0.8653, 0.763], ["O", 0.0309, 0.7342, 0.7884]]}, "definitions": "The barrier for holes is the channel's valence edge less the insulator's, and that for electrons is the insulator's conduction edge less the channel's. By our own rule, the glass's valence edge passes over one filled level for every 20 anions, which in oxides usually puts it 0.2 to 0.7 eV under the highest, and with nitrogen can put it further. Its conduction edge passes over up to as many empty levels that are spread over fewer than ten atoms.", "run_times": ["r²SCAN and HSE06 on the channel's crystal (4 atoms): 11 s on 16 vCPUs (Intel Xeon).", "melt, quench and vibrations of the glass with PET-MAD, 6 runs (113 atoms): 914 to 3,038 s each on 4 vCPUs (AMD EPYC, Intel Xeon).", "r²SCAN relaxation of the glass in the DFT code, 6 runs (113 atoms): 83 to 1,224 s each on 16 vCPUs (AMD EPYC, Intel Xeon).", "levels of the glass in the DFT code, once with HSE06 and twice with dielectric-dependent PBE0, 6 runs (113 atoms): 298 to 519 s each on 16 vCPUs (AMD EPYC, Intel Xeon).", "melt and quench of the insulator on the channel with PET-MAD, 10 runs (296 atoms): 811 to 6,843 s each on 16 vCPUs (AMD EPYC, Intel Xeon).", "r²SCAN relaxation of the stack in the DFT code, 10 runs (386 atoms): 426 to 1,309 s each on 16 vCPUs (AMD EPYC, Intel Xeon)."]}